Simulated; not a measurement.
{"series": "Ions by the loss of Me from PHₙMe, in the gas", "what_changes": "the number of H ligands, n", "about": "These values are gathered from the members' own records, and the series may have further members that aren't given here. A pair of members is compared in the methods that have both. The methods disagree on it if two put it in opposite orders, each by more than any stated margin, and it's otherwise too close to tell if one is within that margin. Signs are counted likewise. A percentage is null where the mean size is within the margin. Agreement between methods doesn't show that they're right.", "quantities": [{"quantity": "the threshold at 0 K of dissociative attachment, with the electron on what is lost, in eV", "methods_and_checks": ["A threshold is the least energy that an electron has to bring for the parts at rest, with no barrier or resonance calculated, and a negative one means that the step gives out energy. Single points in PySCF, in a triple-zeta basis with diffuse functions (quadruple zeta for CCSD(T)), on ωB97X-D3(BJ) structures, with a shared spin–orbit shift and, unless the value is vertical, zero-point energy. A member may never have been made. Each ion has the lowest form that any start reached. Other isomers weren't searched for, and may lie lower. Thresholds of attachment aren't checked against measurements."], "members": [{"member": "e⁻ + PMe → P + CH3⁻", "ωB97M-V": 2.74, "PBE0-D3(BJ)": 2.89, "r²SCAN-D4": 2.81, "B2GP-PLYP-D3(BJ)": 2.7, "CCSD(T)": 2.56}, {"member": "e⁻ + PHMe → PH + CH3⁻", "ωB97M-V": 2.87, "PBE0-D3(BJ)": 2.94, "r²SCAN-D4": 2.85, "B2GP-PLYP-D3(BJ)": 2.83, "CCSD(T)": 2.74}, {"member": "e⁻ + PH2Me → PH2 + CH3⁻", "ωB97M-V": 3.01, "PBE0-D3(BJ)": 3.03, "r²SCAN-D4": 2.88, "B2GP-PLYP-D3(BJ)": 2.97, "CCSD(T)": 2.92}], "agreement": {"margin": 0.05, "all methods": {"on_each_member's_sign": {"agree": 3, "disagree": 0}, "on_each_pair's_order": {"agree": 1, "disagree": 0, "too_close_to_tell": 2}}, "PBE0-D3(BJ) against ωB97M-V": {"on_each_member's_sign": {"agree": 3, "disagree": 0}, "on_each_pair's_order": {"agree": 2, "disagree": 0, "too_close_to_tell": 1}, "mean_difference": 0.08, "mean_absolute_difference_as_percent_of_the_mean_size": 2.8, "mean_absolute_difference_in_changes_between_members_as_percent_of_their_mean_size": 48.1}, "r²SCAN-D4 against ωB97M-V": {"on_each_member's_sign": {"agree": 3, "disagree": 0}, "on_each_pair's_order": {"agree": 1, "disagree": 0, "too_close_to_tell": 2}, "mean_difference": -0.0267, "mean_absolute_difference_as_percent_of_the_mean_size": 2.6, "mean_absolute_difference_in_changes_between_members_as_percent_of_their_mean_size": 74.1}, "B2GP-PLYP-D3(BJ) against ωB97M-V": {"on_each_member's_sign": {"agree": 3, "disagree": 0}, "on_each_pair's_order": {"agree": 3, "disagree": 0}, "mean_difference": -0.04, "mean_absolute_difference_as_percent_of_the_mean_size": 1.4, "mean_absolute_difference_in_changes_between_members_as_percent_of_their_mean_size": 0.0}, "CCSD(T) against ωB97M-V": {"on_each_member's_sign": {"agree": 3, "disagree": 0}, "on_each_pair's_order": {"agree": 3, "disagree": 0}, "mean_difference": -0.133, "mean_absolute_difference_as_percent_of_the_mean_size": 4.6, "mean_absolute_difference_in_changes_between_members_as_percent_of_their_mean_size": 33.3}}}, {"quantity": "the threshold at 0 K of dissociative ionisation, in eV", "methods_and_checks": ["A threshold is the least energy that an electron has to bring for the parts at rest, with no barrier or resonance calculated, and a negative one means that the step gives out energy. Single points in PySCF, in a triple-zeta basis with diffuse functions (quadruple zeta for CCSD(T)), on ωB97X-D3(BJ) structures, with a shared spin–orbit shift and, unless the value is vertical, zero-point energy. A member may never have been made. Each ion has the lowest form that any start reached. Other isomers weren't searched for, and may lie lower. The check that follows covers only the members that are marked as within it. On 16 measured thresholds of dissociative ionisation (of halomethanes, three hydrides and three carbonyls), ωB97M-V is off by a mean of 0.25 eV (2.1%), which passes the limit of 3% that was set beforehand, as do its trends."], "members": [{"member": "e⁻ + PMe → P⁺ + CH3 + 2 e⁻", "ωB97M-V": 13.04, "PBE0-D3(BJ)": 13.33, "r²SCAN-D4": 13.29, "B2GP-PLYP-D3(BJ)": 13.0, "CCSD(T)": 13.1}, {"member": "e⁻ + PHMe → PH⁺ + CH3 + 2 e⁻", "ωB97M-V": 12.88, "PBE0-D3(BJ)": 13.12, "r²SCAN-D4": 13.1, "B2GP-PLYP-D3(BJ)": 12.84, "CCSD(T)": 12.92}, {"member": "e⁻ + PH2Me → PH2⁺ + CH3 + 2 e⁻", "ωB97M-V": 12.74, "PBE0-D3(BJ)": 12.95, "r²SCAN-D4": 12.91, "B2GP-PLYP-D3(BJ)": 12.71, "CCSD(T)": 12.77}], "agreement": {"margin": 0.05, "all methods": {"on_each_member's_sign": {"agree": 3, "disagree": 0}, "on_each_pair's_order": {"agree": 3, "disagree": 0}}, "PBE0-D3(BJ) against ωB97M-V": {"on_each_member's_sign": {"agree": 3, "disagree": 0}, "on_each_pair's_order": {"agree": 3, "disagree": 0}, "mean_difference": 0.247, "mean_absolute_difference_as_percent_of_the_mean_size": 1.9, "mean_absolute_difference_in_changes_between_members_as_percent_of_their_mean_size": 26.7}, "r²SCAN-D4 against ωB97M-V": {"on_each_member's_sign": {"agree": 3, "disagree": 0}, "on_each_pair's_order": {"agree": 3, "disagree": 0}, "mean_difference": 0.213, "mean_absolute_difference_as_percent_of_the_mean_size": 1.7, "mean_absolute_difference_in_changes_between_members_as_percent_of_their_mean_size": 26.7}, "B2GP-PLYP-D3(BJ) against ωB97M-V": {"on_each_member's_sign": {"agree": 3, "disagree": 0}, "on_each_pair's_order": {"agree": 3, "disagree": 0}, "mean_difference": -0.0367, "mean_absolute_difference_as_percent_of_the_mean_size": 0.3, "mean_absolute_difference_in_changes_between_members_as_percent_of_their_mean_size": 3.3}, "CCSD(T) against ωB97M-V": {"on_each_member's_sign": {"agree": 3, "disagree": 0}, "on_each_pair's_order": {"agree": 3, "disagree": 0}, "mean_difference": 0.0433, "mean_absolute_difference_as_percent_of_the_mean_size": 0.3, "mean_absolute_difference_in_changes_between_members_as_percent_of_their_mean_size": 10.0}}}, {"quantity": "the threshold at 0 K of dissociative attachment, with the electron on what remains, in eV", "methods_and_checks": ["A threshold is the least energy that an electron has to bring for the parts at rest, with no barrier or resonance calculated, and a negative one means that the step gives out energy. Single points in PySCF, in a triple-zeta basis with diffuse functions (quadruple zeta for CCSD(T)), on ωB97X-D3(BJ) structures, with a shared spin–orbit shift and, unless the value is vertical, zero-point energy. A member may never have been made. Each ion has the lowest form that any start reached. Other isomers weren't searched for, and may lie lower. Thresholds of attachment aren't checked against measurements."], "members": [{"member": "e⁻ + PMe → P⁻ + CH3", "ωB97M-V": 2.01, "PBE0-D3(BJ)": 2.05, "r²SCAN-D4": 1.91, "B2GP-PLYP-D3(BJ)": 1.99, "CCSD(T)": 1.93}, {"member": "e⁻ + PHMe → PH⁻ + CH3", "ωB97M-V": 1.9, "PBE0-D3(BJ)": 1.91, "r²SCAN-D4": 1.74, "B2GP-PLYP-D3(BJ)": 1.88, "CCSD(T)": 1.83}, {"member": "e⁻ + PH2Me → PH2⁻ + CH3", "ωB97M-V": 1.83, "PBE0-D3(BJ)": 1.82, "r²SCAN-D4": 1.62, "B2GP-PLYP-D3(BJ)": 1.81, "CCSD(T)": 1.76}], "agreement": {"margin": 0.05, "all methods": {"on_each_member's_sign": {"agree": 3, "disagree": 0}, "on_each_pair's_order": {"agree": 3, "disagree": 0}}, "PBE0-D3(BJ) against ωB97M-V": {"on_each_member's_sign": {"agree": 3, "disagree": 0}, "on_each_pair's_order": {"agree": 3, "disagree": 0}, "mean_difference": 0.0133, "mean_absolute_difference_as_percent_of_the_mean_size": 1.0, "mean_absolute_difference_in_changes_between_members_as_percent_of_their_mean_size": 27.8}, "r²SCAN-D4 against ωB97M-V": {"on_each_member's_sign": {"agree": 3, "disagree": 0}, "on_each_pair's_order": {"agree": 3, "disagree": 0}, "mean_difference": -0.157, "mean_absolute_difference_as_percent_of_the_mean_size": 8.2, "mean_absolute_difference_in_changes_between_members_as_percent_of_their_mean_size": 61.1}, "B2GP-PLYP-D3(BJ) against ωB97M-V": {"on_each_member's_sign": {"agree": 3, "disagree": 0}, "on_each_pair's_order": {"agree": 3, "disagree": 0}, "mean_difference": -0.02, "mean_absolute_difference_as_percent_of_the_mean_size": 1.0, "mean_absolute_difference_in_changes_between_members_as_percent_of_their_mean_size": 0.0}, "CCSD(T) against ωB97M-V": {"on_each_member's_sign": {"agree": 3, "disagree": 0}, "on_each_pair's_order": {"agree": 3, "disagree": 0}, "mean_difference": -0.0733, "mean_absolute_difference_as_percent_of_the_mean_size": 3.8, "mean_absolute_difference_in_changes_between_members_as_percent_of_their_mean_size": 5.6}}}]}